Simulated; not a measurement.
{"formula": "Ti2AlC", "space_group": "P6_3/mmc", "property": "the elastic constants, and the bulk, shear and Young's moduli", "method": {"name": "small strains, starting from the crystal as relaxed in PBEsol", "program": "our DFT code", "run_in": "PBEsol", "as_run": ["Our DFT code strained the relaxed crystal, in PBEsol."], "in_general": "The cell is strained slightly along each independent direction, its atoms are relaxed, and the elastic constants are read from the stresses, in the ground state's own method and magnetic order. The moduli are Hill's means for a dense polycrystal at 0 K. They say how a perfect crystal gives at first, and nothing of when it yields or breaks. Our DFT code, VASP or ABINIT gives the forces and stresses, and our own scripts fit the constants to them. Outside our DFT code they also relax the atoms, and they correct VASP's stress for its cutoff."}, "notes": ["Our DFT code strained the relaxed crystal, in PBEsol."], "values": {"bulk_modulus_in_GPa": 146, "shear_modulus_in_GPa": 120, "Young's_modulus_in_GPa": 282}, "structure": {"cell": {"a": 3.038, "c": 13.636}, "sites": [["Ti", "4f", "1/3", "2/3", 0.5833], ["Al", "2c", "1/3", "2/3", 0.25], ["C", "2a", 0, 0, 0]], "relaxed_in": "PBEsol", "starting_structure": "a calculated one from the Materials Project"}, "notes_on_the_results": {"notes": ["Elastic constants in GPa (atoms relaxed under strains of about 2%, x along a and y in the plane of a and b): C₁₁ = 320, C₁₂ = 66.4, C₁₃ = 64.5, C₃₃ = 284, C₄₄ = 115.", "A polycrystal, by Hill's mean: bulk modulus 146 GPa, shear modulus 120 GPa, Young's modulus 282 GPa, Poisson's ratio 0.18."]}, "run_times": {"this_calculation": ["Our DFT code, PBEsol relaxation in a fixed cell for the elastic constants, 4 runs (8 atoms, 2,420 k-points): from 6 s (3 steps) to 28 s (4 steps) on 16 vCPUs (AMD EPYC), summing to 63 s."]}}